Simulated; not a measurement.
{"material": "amorphous TiO₂ on Ge₇Sn", "family": "amorphous insulators on silicon, germanium and other cubic channels", "design": {"channel": "Ge7Sn", "host": "Ti", "guest": null, "share": 0.3, "nitrogen": 0}, "what": "one periodic stack of amorphous TiO₂ and Ge₇Sn(001), with two interfaces", "formula": "Sn12Ti44Ge76O104", "method": "A stack is periodic, with two abrupt interfaces on Ge₇Sn(001), and has no native oxide, interlayer, hydrogen or fixed charge. The insulator has just enough extra anions to take the electrons of the faces' cut bonds. The channel is an unstrained, ordered cell of eight atoms, and not a random alloy. The insulator was melted and quenched between the faces by the learned potential PET-MAD, with every mass set to 25 u, under restraints that keep the channel whole, its back bonds free of anions, the anions apart and the film unpolarised. Then r²SCAN relaxed it for up to about eight steps at one k-point, with the channel's inner planes held, and lined up the two sides by the potentials at their atoms. The insulator's edges are medians over 6 cells of the glass alone, which PET-MAD quenched and r²SCAN relaxed. They are from PBE0 with 1/ε∞ of exact exchange, in one snapshot of PET-MAD's zero-point and 300 K vibrations. The channel's edges are HSE06's at r²SCAN's lattice, with the valence edge raised as spin–orbit coupling raises r²SCAN's. The code is our DFT code, but for the channel's lattice and spin–orbit shift and the glass's ε∞, which are VASP's.", "check_against_measurements": {"summary": "This method failed its check, against internal photoemission from one group on 12 channels and photoemission from seven groups on silicon. Between channels, a change in the insulator's conduction edge over the channel's valence edge was 0.68 eV off (root mean square), where 0.5 was allowed and predicting no change gives 0.70. A change of insulator was 0.69 eV off for electrons, against 0.64, and 0.87 for holes, against 0.92. Without silica, both were about twice as far off as predicting no change. Against internal photoemission, the conduction edges of insulators other than silica lay 0.5 eV too low on silicon, on average, and 0.5 eV too high on germanium. Barriers for holes were 0.7 eV too high on average, and Al₂O₃'s and HfO₂'s on silicon 0.9 to 2.3 eV too high. Nine of the alloy channels weren't compared, SiGe among them. The channel's gap, which the barrier for electrons subtracts, is unchecked, as are the density, the permittivity and the bonds.", "properties": {}}, "caveats": ["The potential feels no long-range field, and it sets where the ions near the interface end up, and so the interface's dipole. Melting eight pairs again in r²SCAN moved their mean barriers by up to 0.7 eV, and the standard errors leave that out.", "A stack has a gap if r²SCAN gives it over 0.3 eV at its one k-point. The others are averaged in, and the mean is unsound if they are the majority.", "By our own rule, a cell is partly crystallised if its cations' strongest Bragg peak is over half a perfect crystal's. Glassy ones have 0.15 to 0.4 of it, and some lie between.", "The hybrid's gaps of these glasses can miss those of real films by about 2 eV either way. Silica's is 9.9 eV against a measured 8.9 (Afanas'ev and Stesmans, 2000)."], "caution": "Some of these results are doubtful; see the notes after them.", "this_stack": {"electron_barrier_ev": 1.132, "hole_barrier_ev": 3.51, "r2scan_gap_at_one_k_point_ev": 0.469}, "mean_of_all_stacks": {"electron_barrier_ev": 1.301, "hole_barrier_ev": 3.34, "percent_with_a_gap": 90.0}, "partly_crystallised": false, "strongest_bragg_peak_of_the_cations": 0.204, "mean_atom_of_the_channel_faces": {"bonds_to_insulator_anions": 2.188, "bonds_to_insulator_cations": 0.062, "bonds_along_the_face": 0.0, "share_with_under_four_bonds": 0.0}, "largest_force_left_ev_angstrom": 0.113, "quench_ps": 14.1, "structure_from_learned_potential": {"lattice_angstrom": [[11.592, 0.0, 0.0], [0.0, 11.592, 0.0], [0.0, 0.0, 30.984]], "sites_fractional": [["Ge", 0.9953, 0.951, 0.4715], ["Ge", 0.2604, 0.2734, 0.4658], ["Ge", 0.0147, 0.5126, 0.4688], ["Ge", 0.229, 0.6811, 0.5], ["Ge", 0.5388, 0.0362, 0.4618], ["Ge", 0.7229, 0.2519, 0.4717], ["Ge", 0.4775, 0.4752, 0.4738], ["Ge", 0.7682, 0.772, 0.4753], ["Ge", 0.126, 0.3832, 0.4206], ["Sn", 0.3674, 0.1212, 0.4185], ["Ge", 0.1394, 0.8444, 0.4232], ["Sn", 0.3678, 0.6449, 0.4311], ["Ge", 0.6136, 0.3734, 0.4213], ["Sn", 0.8858, 0.1271, 0.4315], ["Ge", 0.6416, 0.8831, 0.4231], ["Sn", 0.8644, 0.6235, 0.4226], ["Ge", 0.0034, 0.2541, 0.3765], ["Ge", 0.2351, 0.9868, 0.3742], ["Ge", 0.0002, 0.7503, 0.3742], ["Ge", 0.2519, 0.5065, 0.3761], ["Ge", 0.4987, 0.2522, 0.3726], ["Ge", 0.7591, 0.0058, 0.3755], ["Ge", 0.5071, 0.7615, 0.3783], ["Ge", 0.7392, 0.4925, 0.3748], ["Ge", 0.125, 0.125, 0.3289], ["Ge", 0.375, 0.375, 0.3289], ["Ge", 0.125, 0.625, 0.3289], ["Ge", 0.375, 0.875, 0.3289], ["Ge", 0.625, 0.125, 0.3289], ["Ge", 0.875, 0.375, 0.3289], ["Ge", 0.625, 0.625, 0.3289], ["Ge", 0.875, 0.875, 0.3289], ["Ge", 0.0041, 0.9959, 0.2837], ["Ge", 0.2459, 0.2541, 0.2837], ["Ge", 0.0041, 0.4959, 0.2837], ["Ge", 0.2459, 0.7541, 0.2837], ["Ge", 0.5041, 0.9959, 0.2837], ["Ge", 0.7459, 0.2541, 0.2837], ["Ge", 0.5041, 0.4959, 0.2837], ["Ge", 0.7459, 0.7541, 0.2837], ["Ge", 0.125, 0.375, 0.2354], ["Sn", 0.375, 0.125, 0.2354], ["Ge", 0.125, 0.875, 0.2354], ["Sn", 0.375, 0.625, 0.2354], ["Ge", 0.625, 0.375, 0.2354], ["Sn", 0.875, 0.125, 0.2354], ["Ge", 0.625, 0.875, 0.2354], ["Sn", 0.875, 0.625, 0.2354], ["Ge", 0.0041, 0.2541, 0.1871], ["Ge", 0.2459, 0.9959, 0.1871], ["Ge", 0.0041, 0.7541, 0.1871], ["Ge", 0.2459, 0.4959, 0.1871], ["Ge", 0.5041, 0.2541, 0.1871], ["Ge", 0.7459, 0.9959, 0.1871], ["Ge", 0.5041, 0.7541, 0.1871], ["Ge", 0.7459, 0.4959, 0.1871], ["Ge", 0.125, 0.125, 0.1418], ["Ge", 0.375, 0.375, 0.1418], ["Ge", 0.125, 0.625, 0.1418], ["Ge", 0.375, 0.875, 0.1418], ["Ge", 0.625, 0.125, 0.1418], ["Ge", 0.875, 0.375, 0.1418], ["Ge", 0.625, 0.625, 0.1418], ["Ge", 0.875, 0.875, 0.1418], ["Ge", 0.0048, 0.0037, 0.0953], ["Ge", 0.243, 0.2584, 0.0964], ["Ge", 0.0031, 0.4994, 0.0942], ["Ge", 0.2487, 0.749, 0.0951], ["Ge", 0.5081, 0.9974, 0.096], ["Ge", 0.7427, 0.2618, 0.0948], ["Ge", 0.5028, 0.4985, 0.0951], ["Ge", 0.7499, 0.7532, 0.0967], ["Ge", 0.1016, 0.3532, 0.0476], ["Sn", 0.3889, 0.142, 0.0491], ["Ge", 0.1321, 0.883, 0.0507], ["Sn", 0.3734, 0.6191, 0.0426], ["Ge", 0.6114, 0.3708, 0.045], ["Sn", 0.8892, 0.1506, 0.045], ["Ge", 0.6363, 0.879, 0.0499], ["Sn", 0.879, 0.6379, 0.0438], ["Ge", 0.9381, 0.2849, 0.9742], ["Ge", 0.2835, 0.9779, 0.0063], ["Ge", 0.9828, 0.8095, 0.9999], ["Ge", 0.2439, 0.4606, 0.0013], ["Ge", 0.4626, 0.2641, 0.9803], ["Ge", 0.762, 0.0009, 0.0013], ["Ge", 0.5047, 0.7724, 0.0007], ["Ge", 0.7497, 0.4916, 0.9997], ["O", 0.4637, 0.536, 0.9391], ["O", 0.3607, 0.3773, 0.4854], ["Ti", 0.4514, 0.8855, 0.7792], ["Ti", 0.8672, 0.3819, 0.5514], ["Ti", 0.4398, 0.9713, 0.5596], ["O", 0.9712, 0.1659, 0.6663], ["O", 0.68, 0.9229, 0.6451], ["Ti", 0.1185, 0.8551, 0.6626], ["O", 0.6495, 0.7228, 0.7105], ["Ti", 0.5992, 0.8621, 0.6917], ["O", 0.8061, 0.6622, 0.8621], ["O", 0.264, 0.5766, 0.54], ["O", 0.5536, 0.061, 0.5813], ["Ti", 0.7296, 0.6547, 0.5781], ["O", 0.8322, 0.228, 0.9351], ["O", 0.9907, 0.0993, 0.8603], ["O", 0.649, 0.8175, 0.8788], ["O", 0.8799, 0.5824, 0.674], ["Ti", 0.2008, 0.2827, 0.748], ["O", 0.4434, 0.8226, 0.5759], ["Ti", 0.231, 0.8332, 0.8259], ["O", 0.682, 0.0534, 0.9552], ["Ti", 0.726, 0.5472, 0.83], ["O", 0.07, 0.7075, 0.6657], ["Ti", 0.9213, 0.2259, 0.8803], ["O", 0.7746, 0.1876, 0.8624], ["O", 0.203, 0.5179, 0.9494], ["O", 0.8333, 0.9136, 0.802], ["O", 0.7263, 0.9565, 0.725], ["O", 0.7489, 0.3066, 0.7843], ["O", 0.6618, 0.671, 0.7966], ["Ti", 0.7014, 0.6876, 0.9151], ["O", 0.0321, 0.3012, 0.7638], ["O", 0.0062, 0.5621, 0.9002], ["O", 0.5723, 0.1754, 0.8753], ["O", 0.9058, 0.7641, 0.7421], ["O", 0.7964, 0.5108, 0.5865], ["O", 0.618, 0.1227, 0.7876], ["Ti", 0.9656, 0.7149, 0.9018], ["O", 0.4985, 0.5005, 0.5306], ["Ti", 0.9276, 0.2146, 0.7191], ["O", 0.8645, 0.3629, 0.7041], ["O", 0.0667, 0.9906, 0.5211], ["O", 0.4888, 0.3055, 0.8085], ["Ti", 0.1489, 0.983, 0.7488], ["O", 0.9678, 0.3536, 0.8492], ["O", 0.4673, 0.8093, 0.6639], ["Ti", 0.8924, 0.1915, 0.6085], ["O", 0.4651, 0.9611, 0.5037], ["O", 0.9815, 0.0423, 0.7473], ["Ti", 0.3854, 0.7486, 0.6221], ["O", 0.0418, 0.54, 0.7439], ["O", 0.5998, 0.8939, 0.8034], ["O", 0.9368, 0.8597, 0.8753], ["O", 0.2812, 0.3698, 0.7945], ["Ti", 0.9958, 0.4483, 0.7888], ["O", 0.2136, 0.1374, 0.7571], ["O", 0.4056, 0.8889, 0.9962], ["O", 0.321, 0.1547, 0.8584], ["O", 0.2295, 0.6973, 0.795], ["O", 0.6214, 0.1438, 0.4896], ["Ti", 0.2029, 0.8327, 0.9179], ["O", 0.9196, 0.3568, 0.6148], ["O", 0.2466, 0.8259, 0.628], ["O", 0.088, 0.6417, 0.4844], ["O", 0.5682, 0.276, 0.7238], ["O", 0.8524, 0.5093, 0.7982], ["Ti", 0.8754, 0.9183, 0.7359], ["O", 0.6018, 0.5966, 0.8769], ["O", 0.2878, 0.0335, 0.5671], ["Ti", 0.3316, 0.4858, 0.914], ["O", 0.4429, 0.3782, 0.8866], ["O", 0.3143, 0.1863, 0.642], ["Ti", 0.4758, 0.8169, 0.8921], ["Ti", 0.7104, 0.3535, 0.7322], ["O", 0.5142, 0.9716, 0.7297], ["Ti", 0.3496, 0.3001, 0.8472], ["Ti", 0.4577, 0.3917, 0.7605], ["Ti", 0.5419, 0.5151, 0.648], ["O", 0.8839, 0.4234, 0.9856], ["O", 0.7087, 0.7052, 0.5217], ["O", 0.3432, 0.7671, 0.9221], ["Ti", 0.4432, 0.2484, 0.6705], ["O", 0.11, 0.1787, 0.5999], ["O", 0.6719, 0.4043, 0.8569], ["Ti", 0.578, 0.461, 0.9082], ["O", 0.1366, 0.7542, 0.873], ["Ti", 0.9624, 0.9591, 0.8341], ["Ti", 0.6452, 0.2443, 0.8277], ["Ti", 0.88, 0.8964, 0.6213], ["Ti", 0.981, 0.6546, 0.71], ["O", 0.347, 0.3665, 0.9727], ["Ti", 0.2438, 0.2043, 0.5707], ["O", 0.9285, 0.9027, 0.6767], ["O", 0.0411, 0.9052, 0.6052], ["O", 0.6112, 0.6329, 0.6149], ["O", 0.6156, 0.4733, 0.7593], ["O", 0.5934, 0.3021, 0.9477], ["Ti", 0.3399, 0.059, 0.9064], ["O", 0.4652, 0.9655, 0.9018], ["O", 0.1123, 0.4996, 0.8256], ["O", 0.5594, 0.1241, 0.6678], ["O", 0.2062, 0.805, 0.5332], ["O", 0.6804, 0.4456, 0.6697], ["O", 0.7761, 0.1721, 0.72], ["Ti", 0.3692, 0.4879, 0.5652], ["O", 0.2398, 0.941, 0.8751], ["O", 0.1401, 0.8456, 0.7228], ["Ti", 0.1542, 0.9278, 0.5614], ["O", 0.0926, 0.9132, 0.8047], ["O", 0.3588, 0.3157, 0.719], ["O", 0.3948, 0.5816, 0.6147], ["O", 0.9748, 0.4488, 0.5185], ["O", 0.4132, 0.5388, 0.7786], ["O", 0.2942, 0.9333, 0.7799], ["O", 0.3072, 0.3454, 0.5757], ["O", 0.0276, 0.3056, 0.9256], ["O", 0.4828, 0.3648, 0.6368], ["O", 0.3206, 0.5751, 0.8644], ["O", 0.1566, 0.0231, 0.6833], ["O", 0.6961, 0.533, 0.9466], ["Ti", 0.5582, 0.6325, 0.7456], ["O", 0.4557, 0.7534, 0.7526], ["O", 0.2052, 0.2146, 0.5146], ["Ti", 0.2706, 0.5558, 0.811], ["O", 0.2284, 0.3702, 0.8816], ["O", 0.8856, 0.9203, 0.9827], ["Ti", 0.1533, 0.1648, 0.6583], ["O", 0.8422, 0.7183, 0.9396], ["O", 0.7408, 0.2167, 0.6221], ["O", 0.8256, 0.7622, 0.5999], ["O", 0.4047, 0.8163, 0.8373], ["O", 0.0618, 0.7793, 0.9502], ["Ti", 0.6766, 0.1771, 0.9187], ["Ti", 0.6609, 0.077, 0.6232], ["O", 0.3987, 0.1597, 0.9441], ["O", 0.2329, 0.986, 0.9512], ["O", 0.7466, 0.3534, 0.5138], ["O", 0.9025, 0.2254, 0.5521], ["Ti", 0.7123, 0.812, 0.8235], ["O", 0.1452, 0.2891, 0.6925], ["O", 0.5711, 0.7568, 0.9481], ["Ti", 0.8301, 0.4532, 0.6501], ["Ti", 0.0755, 0.4301, 0.8846], ["Ti", 0.6283, 0.0986, 0.7323], ["O", 0.4858, 0.5545, 0.6984], ["O", 0.8288, 0.0337, 0.6009], ["O", 0.8777, 0.8687, 0.4943]]}, "structure_after_r2scan": {"lattice_angstrom": [[11.592, 0.0, 0.0], [0.0, 11.592, 0.0], [0.0, 0.0, 30.984]], "sites_fractional": [["Ge", 0.9963, 0.9342, 0.47], ["Ge", 0.2616, 0.2657, 0.4649], ["Ge", 0.0168, 0.5009, 0.4686], ["Ge", 0.2292, 0.6614, 0.5024], ["Ge", 0.5371, 0.0221, 0.4622], ["Ge", 0.7225, 0.2334, 0.4715], ["Ge", 0.4775, 0.4632, 0.4729], ["Ge", 0.7691, 0.7572, 0.4733], ["Ge", 0.1286, 0.3764, 0.4203], ["Sn", 0.3703, 0.1141, 0.4189], ["Ge", 0.1459, 0.8357, 0.4217], ["Sn", 0.3684, 0.6355, 0.4323], ["Ge", 0.6168, 0.3629, 0.4217], ["Sn", 0.8896, 0.1161, 0.4315], ["Ge", 0.6417, 0.8738, 0.423], ["Sn", 0.8692, 0.6124, 0.4218], ["Ge", 0.002, 0.2509, 0.3759], ["Ge", 0.2329, 0.9851, 0.3733], ["Ge", 0.0001, 0.7489, 0.3737], ["Ge", 0.2514, 0.5037, 0.3758], ["Ge", 0.4975, 0.2493, 0.3723], ["Ge", 0.7568, 0.0013, 0.3754], ["Ge", 0.5041, 0.7569, 0.378], ["Ge", 0.7368, 0.4885, 0.3741], ["Ge", 0.125, 0.125, 0.3289], ["Ge", 0.375, 0.375, 0.3289], ["Ge", 0.125, 0.625, 0.3289], ["Ge", 0.375, 0.875, 0.3289], ["Ge", 0.625, 0.125, 0.3289], ["Ge", 0.875, 0.375, 0.3289], ["Ge", 0.625, 0.625, 0.3289], ["Ge", 0.875, 0.875, 0.3289], ["Ge", 0.0041, 0.9959, 0.2837], ["Ge", 0.2459, 0.2541, 0.2837], ["Ge", 0.0041, 0.4959, 0.2837], ["Ge", 0.2459, 0.7541, 0.2837], ["Ge", 0.5041, 0.9959, 0.2837], ["Ge", 0.7459, 0.2541, 0.2837], ["Ge", 0.5041, 0.4959, 0.2837], ["Ge", 0.7459, 0.7541, 0.2837], ["Ge", 0.125, 0.375, 0.2354], ["Sn", 0.375, 0.125, 0.2354], ["Ge", 0.125, 0.875, 0.2354], ["Sn", 0.375, 0.625, 0.2354], ["Ge", 0.625, 0.375, 0.2354], ["Sn", 0.875, 0.125, 0.2354], ["Ge", 0.625, 0.875, 0.2354], ["Sn", 0.875, 0.625, 0.2354], ["Ge", 0.0041, 0.2541, 0.1871], ["Ge", 0.2459, 0.9959, 0.1871], ["Ge", 0.0041, 0.7541, 0.1871], ["Ge", 0.2459, 0.4959, 0.1871], ["Ge", 0.5041, 0.2541, 0.1871], ["Ge", 0.7459, 0.9959, 0.1871], ["Ge", 0.5041, 0.7541, 0.1871], ["Ge", 0.7459, 0.4959, 0.1871], ["Ge", 0.125, 0.125, 0.1418], ["Ge", 0.375, 0.375, 0.1418], ["Ge", 0.125, 0.625, 0.1418], ["Ge", 0.375, 0.875, 0.1418], ["Ge", 0.625, 0.125, 0.1418], ["Ge", 0.875, 0.375, 0.1418], ["Ge", 0.625, 0.625, 0.1418], ["Ge", 0.875, 0.875, 0.1418], ["Ge", 0.006, 0.0007, 0.0954], ["Ge", 0.2423, 0.2574, 0.0958], ["Ge", 0.0059, 0.4959, 0.094], ["Ge", 0.2494, 0.7447, 0.0954], ["Ge", 0.5084, 0.9952, 0.0961], ["Ge", 0.7419, 0.2597, 0.0954], ["Ge", 0.5051, 0.495, 0.0953], ["Ge", 0.7511, 0.75, 0.0976], ["Ge", 0.1011, 0.3501, 0.0455], ["Sn", 0.3781, 0.1279, 0.0488], ["Ge", 0.1255, 0.8703, 0.0509], ["Sn", 0.3701, 0.6091, 0.0423], ["Ge", 0.6056, 0.36, 0.0456], ["Sn", 0.8754, 0.1335, 0.0458], ["Ge", 0.6314, 0.868, 0.0507], ["Sn", 0.8739, 0.6274, 0.0445], ["Ge", 0.9388, 0.2699, 0.9801], ["Ge", 0.2763, 0.9621, 0.0074], ["Ge", 0.9784, 0.7927, 0.0009], ["Ge", 0.2443, 0.4513, 0.0013], ["Ge", 0.4585, 0.2468, 0.9833], ["Ge", 0.7592, 0.9803, 0.0025], ["Ge", 0.4993, 0.763, 0.0028], ["Ge", 0.7474, 0.4764, 0.0036], ["O", 0.4627, 0.5174, 0.939], ["O", 0.3575, 0.369, 0.4891], ["Ti", 0.447, 0.8517, 0.7783], ["Ti", 0.873, 0.3588, 0.5507], ["Ti", 0.4368, 0.9417, 0.5594], ["O", 0.9687, 0.1333, 0.6666], ["O", 0.7013, 0.8937, 0.6452], ["Ti", 0.12, 0.8179, 0.6628], ["O", 0.6499, 0.7003, 0.7141], ["Ti", 0.6077, 0.8367, 0.6919], ["O", 0.8052, 0.644, 0.8645], ["O", 0.2562, 0.5479, 0.5407], ["O", 0.5546, 0.0232, 0.5824], ["Ti", 0.7338, 0.6286, 0.5755], ["O", 0.8364, 0.2016, 0.9393], ["O", 0.9886, 0.071, 0.8647], ["O", 0.6404, 0.7897, 0.8781], ["O", 0.8805, 0.5544, 0.6765], ["Ti", 0.1997, 0.2515, 0.7493], ["O", 0.435, 0.7902, 0.5741], ["Ti", 0.2278, 0.8069, 0.828], ["O", 0.6794, 0.0312, 0.9557], ["Ti", 0.7298, 0.5211, 0.8349], ["O", 0.0714, 0.6715, 0.6662], ["Ti", 0.9244, 0.1998, 0.8855], ["O", 0.7778, 0.1687, 0.865], ["O", 0.2014, 0.499, 0.9476], ["O", 0.8329, 0.8825, 0.8044], ["O", 0.7328, 0.9298, 0.726], ["O", 0.7421, 0.2917, 0.7843], ["O", 0.6606, 0.6309, 0.798], ["Ti", 0.6934, 0.6666, 0.9186], ["O", 0.0312, 0.2735, 0.765], ["O", 0.002, 0.5378, 0.9013], ["O", 0.5747, 0.1522, 0.8774], ["O", 0.8985, 0.7288, 0.745], ["O", 0.8026, 0.4861, 0.5862], ["O", 0.6287, 0.0934, 0.7907], ["Ti", 0.9565, 0.6889, 0.9043], ["O", 0.502, 0.4843, 0.53], ["Ti", 0.9316, 0.1881, 0.7185], ["O", 0.864, 0.3335, 0.7038], ["O", 0.0619, 0.9712, 0.5216], ["O", 0.49, 0.2761, 0.8109], ["Ti", 0.1457, 0.9501, 0.7492], ["O", 0.975, 0.3238, 0.8532], ["O", 0.4855, 0.7861, 0.6599], ["Ti", 0.9002, 0.1635, 0.6065], ["O", 0.4621, 0.9434, 0.5037], ["O", 0.9797, 0.0137, 0.7482], ["Ti", 0.3946, 0.7138, 0.6222], ["O", 0.0412, 0.5123, 0.7462], ["O", 0.5988, 0.8553, 0.801], ["O", 0.939, 0.8349, 0.8782], ["O", 0.2808, 0.3362, 0.7963], ["Ti", 0.9984, 0.42, 0.7919], ["O", 0.2103, 0.1069, 0.7583], ["O", 0.4029, 0.8806, 0.9961], ["O", 0.317, 0.1297, 0.8596], ["O", 0.2274, 0.6708, 0.7961], ["O", 0.6176, 0.1304, 0.4904], ["Ti", 0.1993, 0.8114, 0.9191], ["O", 0.921, 0.3285, 0.6154], ["O", 0.2581, 0.7833, 0.6359], ["O", 0.0859, 0.6304, 0.4862], ["O", 0.5641, 0.2341, 0.7257], ["O", 0.8585, 0.4818, 0.8048], ["Ti", 0.8805, 0.8854, 0.7372], ["O", 0.6075, 0.5695, 0.8798], ["O", 0.2866, 0.0107, 0.5666], ["Ti", 0.3325, 0.4648, 0.914], ["O", 0.4448, 0.3554, 0.8883], ["O", 0.3183, 0.1481, 0.6482], ["Ti", 0.4712, 0.7992, 0.8938], ["Ti", 0.7099, 0.318, 0.7303], ["O", 0.5176, 0.9403, 0.7303], ["Ti", 0.3493, 0.2746, 0.8493], ["Ti", 0.4553, 0.3554, 0.7617], ["Ti", 0.543, 0.4865, 0.6445], ["O", 0.8741, 0.406, 0.984], ["O", 0.7137, 0.6844, 0.5202], ["O", 0.3398, 0.7459, 0.924], ["Ti", 0.4493, 0.2125, 0.6735], ["O", 0.1122, 0.1467, 0.6014], ["O", 0.6725, 0.3782, 0.8603], ["Ti", 0.5775, 0.4341, 0.9114], ["O", 0.1395, 0.7292, 0.8737], ["Ti", 0.96, 0.9331, 0.8366], ["Ti", 0.6478, 0.2175, 0.8305], ["Ti", 0.8702, 0.8679, 0.6237], ["Ti", 0.9826, 0.6278, 0.7124], ["O", 0.3453, 0.3519, 0.974], ["Ti", 0.2381, 0.1777, 0.5665], ["O", 0.9262, 0.8668, 0.6781], ["O", 0.0475, 0.8745, 0.6084], ["O", 0.6148, 0.6049, 0.6123], ["O", 0.6012, 0.4391, 0.7514], ["O", 0.5933, 0.2808, 0.9499], ["Ti", 0.3359, 0.0395, 0.9092], ["O", 0.4627, 0.9471, 0.9031], ["O", 0.115, 0.4722, 0.8274], ["O", 0.5701, 0.0884, 0.6678], ["O", 0.205, 0.784, 0.537], ["O", 0.6819, 0.416, 0.6673], ["O", 0.776, 0.1483, 0.7224], ["Ti", 0.367, 0.4568, 0.5601], ["O", 0.2371, 0.9174, 0.8761], ["O", 0.1161, 0.8124, 0.7253], ["Ti", 0.1475, 0.9083, 0.5618], ["O", 0.09, 0.8884, 0.8069], ["O", 0.3573, 0.2837, 0.7205], ["O", 0.4004, 0.5455, 0.6105], ["O", 0.9778, 0.4293, 0.5176], ["O", 0.408, 0.5057, 0.7752], ["O", 0.2895, 0.8994, 0.7774], ["O", 0.3149, 0.3088, 0.5758], ["O", 0.0291, 0.2855, 0.9307], ["O", 0.4841, 0.3305, 0.641], ["O", 0.3262, 0.5488, 0.8626], ["O", 0.1595, 0.9858, 0.6846], ["O", 0.6884, 0.5169, 0.9509], ["Ti", 0.5534, 0.6, 0.7444], ["O", 0.4466, 0.7184, 0.7532], ["O", 0.1983, 0.1977, 0.5116], ["Ti", 0.2696, 0.5292, 0.8102], ["O", 0.2298, 0.346, 0.8836], ["O", 0.883, 0.9033, 0.9825], ["Ti", 0.1607, 0.1295, 0.6595], ["O", 0.8365, 0.6945, 0.9424], ["O", 0.7446, 0.1861, 0.619], ["O", 0.8311, 0.7324, 0.5989], ["O", 0.4012, 0.7962, 0.8379], ["O", 0.0565, 0.7568, 0.9513], ["Ti", 0.6792, 0.1577, 0.9218], ["Ti", 0.6674, 0.0478, 0.6223], ["O", 0.397, 0.1438, 0.9445], ["O", 0.2268, 0.9686, 0.9518], ["O", 0.7506, 0.33, 0.5151], ["O", 0.9142, 0.2025, 0.551], ["Ti", 0.7103, 0.7784, 0.8237], ["O", 0.1408, 0.2535, 0.6937], ["O", 0.5667, 0.742, 0.9497], ["Ti", 0.8318, 0.4291, 0.6493], ["Ti", 0.0773, 0.4051, 0.8895], ["Ti", 0.6326, 0.0675, 0.735], ["O", 0.4881, 0.5479, 0.6916], ["O", 0.8391, 0.006, 0.5988], ["O", 0.8767, 0.8555, 0.4923]]}, "definitions": "The barrier for holes is the channel's valence edge less the insulator's, and that for electrons is the insulator's conduction edge less the channel's. By our own rule, the glass's valence edge passes over one filled level for every 20 anions, which in oxides usually puts it 0.2 to 0.7 eV under the highest, and with nitrogen can put it further. Its conduction edge passes over up to as many empty levels that are spread over fewer than ten atoms.", "notes_on_the_results": {"caveats": ["The channel has next to no gap in this calculation, and any that the real one has would lower the barrier for electrons."]}, "run_times": ["r²SCAN and HSE06 on the channel's crystal in our DFT code (8 atoms): 55 s on 16 vCPUs (Intel Xeon).", "melt, quench and vibrations of the glass with PET-MAD, 6 runs (105 atoms): 1,273 to 3,228 s each on 4 vCPUs (AMD EPYC, Intel Xeon).", "r²SCAN relaxation of the glass in our DFT code, 6 runs (105 atoms): 143 to 1,404 s each on 16 vCPUs (AMD EPYC, Intel Xeon).", "levels of the glass in our DFT code, once with HSE06 and twice with dielectric-dependent PBE0, 6 runs (105 atoms): 282 to 732 s each on 16 vCPUs (AMD EPYC).", "melt and quench of the insulator on the channel with PET-MAD, 10 runs (236 atoms): 845 to 1,771 s each on 16 vCPUs (AMD EPYC, Intel Xeon).", "r²SCAN relaxation of the stack in our DFT code, 10 runs (236 atoms): 274 to 532 s each on 16 vCPUs (AMD EPYC, Intel Xeon)."]}